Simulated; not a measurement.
{"formula": "Pb2O3", "space_group": "R-3", "property": "point defect", "of": {"defect": "interstitial H"}, "method": {"name": "r²SCAN+rVV10 supercell at one k-point, searched from several starting structures in PBEsol, corrected for its size, and set against HSE06's band edges", "program": "VASP 6.6.1, with our DFT code for the band edges and the permittivity, and pydefect 0.10.1 for the correction"}, "notes": ["Charges from +1 to −3 were calculated, in a supercell of 60 atoms whose images lie 10.6 Å apart. There, at one mean-value k-point, away from Γ, VASP relaxed 19 defect structures with PBEsol, and then, with r²SCAN+rVV10, the best at each charge that the defect held. A relaxation stops, often at its first step in the second functional, once it is predicted to gain under 4 meV more in the first or 8 meV in the second, and that gain is counted. One that runs out of steps may have up to 50 meV left. The size correction (after Kumagai and Oba) uses a static permittivity of 15.2 to 15.6 by axis.", "Only its likeliest places were calculated, so a lower one may have been missed. Only the nearest neighbours are listed, so longer bonds may be left out.", "The remaining notes are on the crystal's structure and ground state.", "The gap in r²SCAN+rVV10 is typically 20 to 30% too narrow, by our tests."], "caution": "Some of these results are doubtful; see the notes after them.", "values": {"host_band_gap_eV": 2.28, "stable_charges": [1, -1], "further_charges_may_be_stable": true, "transition_levels": [{"charges": "+1/-1", "above_valence_band_eV": 1.6, "below_conduction_band_eV": 0.68}], "formation_energy_with_fermi_level_at_valence_band_top_eV": {"+1": -0.46, "-1": 2.74}, "formation_energy_with_fermi_level_in_mid_gap_eV": 0.68, "growth_for_these_energies": {"chemical_potentials_from_elements_at_0_K_eV": {"H": -1.38}, "in_equilibrium_with": ["the phases into which the crystal would decompose, in its place", "solid PbO₂ from the Materials Project", "solid Pb₃O₄ from the Materials Project", "solid H₂O from the Materials Project"]}}, "structure": {"cell": {"a": 5.712, "c": 17.947}, "sites": [["Pb", "6c", 0, 0, 0.1242], ["Pb", "6c", 0, 0, 0.3381], ["O", "18f", 0.0082, 0.3648, 0.9338]], "relaxed_in": "r²SCAN+rVV10", "starting_structure": "a calculated one from the Open Quantum Materials Database"}, "ground_state": {"method": "r²SCAN+rVV10", "program": "our DFT code", "energy_above_hull_meV_per_atom": 38, "magnetic_order": "none"}, "notes_on_the_results": {"notes": ["Aligned by the mean electrostatic potential, HSE06's valence-band top lies 0.38 eV below r²SCAN+rVV10's, and its conduction-band bottom 0.23 eV above r²SCAN+rVV10's, whose gap is 1.66 eV with the supercell's settings. These values leave out spin–orbit coupling, which narrows the ground state's gap by 0.06 eV. Unless it is said below, a deep level stays put while those edges move, so its depth changes by that edge's shift.", "The level (+1/−1) takes more than one electron at once, but there the charge 0 lies 0.07 eV higher with its electron self-trapped (and its self-interaction taken out), so near that a negative U isn't shown.", "At a charge of +1, it has 1 O at 0.98 Å. At a charge of −1, it has 1 O at 0.98 Å, and one O atom has moved 0.9 Å towards it. At a charge of −3, it has 1 O at 1.00 Å, and 2 O atoms have moved 0.9 Å off their sites.", "By these energies the crystal can't form from O₂ at 1000 K and 1 bar (−1.10 eV for O), so, of the growths that its competing phases allow, the one that needs the least of that gas is taken, whether or not it is the best. These energies put the crystal 33 meV per atom above its competing phases of other formulas, so it is taken as level with them, which narrows the chemical potentials' range or fixes them. From H₂ gas at 1000 K and 1 bar, whatever else that would form, H⁺ costs −1.13 eV with the Fermi level at the valence-band top.", "The following capture's numbers are only for information, and aren't settled, since the energy of one of its two charges isn't. At a charge of −3 the defect can capture a hole from the valence-band top, which frees 1.66 eV. The atoms then move, by 4.5 amu^½ Å in mass-weighted distance, and give 0.52 eV to phonons, so the emission peaks at 1.14 eV. Of that relaxation, 0.15 eV is the correction for the cell's size, mostly for the ions' polarisation beyond it. The motion and its forces are only those within the cell. By the forces that set off that motion, the phonons' mean energy is 44 meV, and so the Huang–Rhys factor is 12. That makes the band 0.36 eV wide at half its height in the cold, and 0.43 eV at 300 K. The two states' parabolas cross 0.62 eV up, which is the classical barrier to capture without light. Any error in HSE06's gap passes into these energies. This capture is at the level (−2/−3), 1.66 eV above the valence-band top and 0.62 eV below the conduction-band bottom. That isn't among the levels above, since the state at a charge of −2 misses being stable by 0.29 eV where it comes nearest. In that state, with one unpaired electron and 67% of the atoms' spin on one Pb and three O, it has 1 O at 1.00 Å, and 2 O atoms have moved 0.7 to 0.9 Å off their sites.", "At a charge of −3 at least one starting structure didn't settle, or rearranged the whole cell, and is left out. In r²SCAN+rVV10 the lowest state at a charge of −1 came from the proton's own structure, and lies 0.39 eV below the best from the other starting structures. From +1 to that state the H stays bonded to O, and one Pb–O bond lengthens from 2.13 to 2.54 Å.", "A charge more negative than −1 would be unusual for this defect, and isn't counted. Its last electrons may be trapped on the host's atoms beside it. H is bonded at −1 as it is at +1, so it isn't a hydride there, and the two electrons are on the host. Whether a charge more negative than −1 is stable isn't known, since that turns on an energy that this method can't give.", "These numbers aren't settled, and are only for information. With the Fermi level at the valence-band top, the formation energy came out at 4.99 eV at a charge of −2 and 6.65 eV at −3. Counted from the valence-band top, the runs put the level (−1/−3) at 1.96 eV.", "With the Fermi level at the valence-band top, the formation energy is 1.21 eV at a charge of 0. By these runs that charge is never stable.", "Steam and hydrogen's other gaseous compounds are counted only as solids at 0 K, so in a crystal that hydrogen reduces easily the true formation energy is higher. With the Fermi level less than 0.46 eV above the valence-band top its energy is below zero, so it would form until it had pushed the Fermi level back.", "The remaining notes are on the crystal's structure and ground state.", "The crystal lies 38 meV per atom above another structure of this formula, one from the Materials Project in space group P2_1/c."], "on_the_method": {"known_error": "This sort of defect wasn't checked systematically, but donors' levels deeper than 0.1 eV were 0.4 eV from measured ones on average, and anion vacancies' 0.6 eV; formation energies were 0.5 eV off for Schottky and Frenkel pairs, nearly all in halides, and a like calculation of neutral oxygen vacancies was 0.8 eV off."}}, "run_times": {"this_property": ["Our DFT code, r²SCAN single point, 2 runs (10 atoms): 4 s (4×4×4 k-mesh) and 11 s (245 k-points) on 4 vCPUs (AMD EPYC).", "Our DFT code, r²SCAN single point with band energies, 4 runs (10 atoms): from 5 s (100 k-points, bands at 4 k-points) to 10 s (4×4×4 k-mesh, bands at 72 k-points) on 4 vCPUs (AMD EPYC), summing to 29 s.", "Our DFT code, HSE06 single point with band energies (10 atoms, 4×4×4 k-mesh, bands at 4 k-points): 57 s on 16 vCPUs (AMD EPYC).", "Our DFT code, r²SCAN DFPT Γ-point phonons, permittivity and Born charges with their ground state (10 atoms, 98 k-points, further k-points of its own for the field's response): 32 s on 16 vCPUs (AMD EPYC).", "pydefect, finite-size charge corrections, 36 runs: 2 to 4 s each on 4 vCPUs (AMD EPYC), summing to 94 s.", "Its runs, timed or not, include those on the perfect crystal, and any on an element, but not those behind its hull of competing phases."]}}